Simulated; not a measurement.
{"formula": "Ba5Sr4In4", "space_group": "I4/m", "property": "Bader charges", "method": {"name": "r²SCAN, with Bader's analysis of the density", "program": "our DFT code", "known_error": "In our tests on over 100 crystals, our DFT code's and VASP's mean charges of an element differed by 0.01 e in the median, and by about 0.3 e at most, in perchlorates, where our DFT code's match a calculation with all the electrons."}, "notes": ["A Bader charge is not an oxidation state: in a salt it's usually smaller, and in an alloy it also counts how the atoms share the space.", "Our own script averages the atoms' charges, and gives any maximum of the density on a bond between two like atoms of a non-metal or metalloid to those atoms.", "Electrons between the atoms, as in an electride, count as an atom's unless the density has a maximum there."], "caution": "The crystal's structure or ground state is in some doubt; see the notes after the results.", "values": {"mean_charges_e": {"Ba": 0.91, "Sr": 1.12, "In": -2.21}, "mean_basin_volumes_Å3": {"Ba": 37.8, "Sr": 28.0, "In": 64.8}, "electrons_outside_the_atoms_per_formula_unit": 0.24}, "structure": {"cell": {"a": 13.822, "c": 5.928}, "sites": [["Ba", "2a", 0, 0, 0], ["Ba", "8h", 0.1149, 0.3733, 0], ["Sr", "8h", 0.3143, 0.6095, 0], ["In", "8h", 0.1042, 0.7627, 0]], "relaxed_in": "r²SCAN", "starting_structure": "a calculated one, made by putting other elements into a structure from the Materials Project or the Crystallography Open Database and relaxing it with the learned potential PET-OMat"}, "ground_state": {"method": "r²SCAN", "program": "our DFT code", "energy_above_hull_meV_per_atom": 21, "magnetic_order": "ferromagnetic", "kind_of_order_is_decided_in_this_method": false}, "notes_on_the_results": {"notes": ["The density has maxima away from the nuclei, whose 0.24 electrons per formula unit belong to no atom.", "The remaining notes are on the crystal's structure and ground state.", "The magnetic order is undecided, since a rougher run with opposed spins, which are slight within the atomic spheres, ended near or below parallel spins and wasn't followed up. DFT often gives a metal weak moments that the real one lacks, so this one's may not be real."]}, "run_times": {"this_property": ["Our DFT code, r²SCAN single point with Bader charges, 2 runs (13 atoms, 160 k-points, spin-polarised): 2.4 to 6.7 min each on 16 vCPUs (AMD EPYC)."]}}